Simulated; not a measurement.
{"formula": "Mo2Co3Si", "space_group": "P6_3/mmc", "property": "orbital make-up of the electronic states", "method": {"name": "r²SCAN, with Löwdin's projections of the states", "program": "our DFT code", "known_error": "In our tests on 61 crystals, our DFT code and VASP agreed within 0.05 eV on a centre and 1 point on a share nine times in ten, but another choice of orbitals often changes a share by 10 to 60% of itself, and typically moves a centre by 0.1 eV, or by 0.3 for an early metal's d and 0.7 for a metal's p."}, "notes": ["Our DFT code projects the states on free atoms' orbitals, made orthogonal by Löwdin's method, and our own script averages over energy, so counts and shares are approximate.", "A shell's centre is the mean energy of the middle 80% of its filled states, over all its element's atoms, and its marks are the means around their 10% and 90% points. Its count includes its share of the bonds, so a formally empty shell has one too.", "Energies are from the Fermi level, and states are counted down to −12 eV, or −17 for Mo 4d and Si 3p. A shell may have gaps between its marks, so its centre is a mean and needn't be a level. Weight in a distant band can pull a mark far out, and the centre too.", "Densities of states are of both spins, and are converged to about 5%, except beside narrow peaks and in dips. Those at the Fermi level are averaged over about 0.1 eV, so beside a steep edge they take in its tail.", "The rest of the states lies in shells that aren't named, such as most elements' outer s, or in no orbital, as between the atoms. Most metals' empty p shells aren't projected on, so their neighbours' counts and shares take in part of that weight.", "The remaining notes are on the crystal's structure and ground state.", "r²SCAN puts the magnetic metals Cr, Fe and Co too low in energy beside many of their compounds, so one that has been made can seem unstable, most of all where that element is among its competing phases."], "caution": "The crystal's structure or ground state is in some doubt; see the notes after the results.", "structure": {"cell": {"a": 4.729, "c": 7.378}, "sites": [["Mo", "4f", "1/3", "2/3", 0.0656], ["Co", "6h", 0.829, 0.658, 0.25], ["Si", "2a", 0, 0, 0]], "relaxed_in": "r²SCAN", "starting_structure": "a calculated one from the Materials Project"}, "values": {"filled_shells": {"Mo 4d": {"electrons_per_atom": 5.3, "centre_eV": -2.72, "lower_mark_eV": -5.4, "upper_mark_eV": -0.4}, "Co 3d": {"electrons_per_atom": 7.8, "centre_eV": -2.32, "lower_mark_eV": -4.4, "upper_mark_eV": -0.5}, "Si 3p": {"electrons_per_atom": 3.0, "centre_eV": -4.62, "lower_mark_eV": -6.7, "upper_mark_eV": -1.6}}, "states_at_the_fermi_level_per_eV_per_atom": 1.0, "mean_states_per_eV_per_atom_in_ranges_from_the_fermi_level": {"−1.5 to 0 eV": 1.27, "−0.3 to 0 eV": 1.08, "0 to 0.3 eV": 0.91, "0 to 1.5 eV": 0.78}, "shares_at_the_fermi_level_percent": {"Co 3d": 52, "Mo 4d": 38, "Si 3p": 2, "the rest": 7}, "states_at_the_fermi_level_per_eV_per_atom_of_its_element": {"Mo 4d": 1.14, "Co 3d": 1.05, "Si 3p": 0.15}}, "ground_state": {"method": "r²SCAN", "program": "our DFT code", "energy_above_hull_meV_per_atom": 34, "magnetic_order": "ferrimagnetic", "kind_of_order_is_decided_in_this_method": false}, "notes_on_the_results": {"notes": ["Within 1.5 eV of the Fermi level the density of states, per eV and atom and averaged over about 0.1 eV, is highest (1.60) at −0.70 eV. It stays above half of that from −1.38 to +0.28 eV. Within 1.5 eV of the Fermi level it is lowest (0.65) at +0.50 eV.", "The remaining notes are on the crystal's structure and ground state.", "The magnetic order is undecided, since the lowest states are too close to rank with confidence. DFT often gives a metal weak moments that the real one lacks, so this one's may not be real.", "In its magnetic order, a distortion strains the crystal by up to 0.5%, which is averaged out in the structure that is given."]}, "run_times": {"this_property": ["Our DFT code, r²SCAN single point with density of states (12 atoms, 405 k-points, 2,304-point k-mesh for the density of states, spin-polarised): 2.6 min on 16 vCPUs (AMD EPYC)."]}}